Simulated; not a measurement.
{"formula": "Hf3IrCu2Al3", "space_group": "P-62m", "property": "Bader charges", "method": {"name": "r²SCAN, with Bader's analysis of the density", "program": "our DFT code", "known_error": "In our tests on over 100 crystals, our DFT code's and VASP's mean charges of an element differed by 0.01 e in the median, and by about 0.3 e at most, in perchlorates, where our DFT code's match a calculation with all the electrons."}, "notes": ["A Bader charge is not an oxidation state: in a salt it's usually smaller, and in an alloy it also counts how the atoms share the space.", "Our own script averages the atoms' charges, and gives any maximum of the density on a bond between two like atoms of a non-metal or metalloid to those atoms.", "Electrons between the atoms, as in an electride, count as an atom's unless the density has a maximum there.", "The values leave out spin–orbit coupling."], "structure": {"cell": {"a": 6.482, "c": 4.067}, "sites": [["Hf", "3f", 0.4205, 0, 0], ["Ir", "1a", 0, 0, 0], ["Cu", "2d", "1/3", "2/3", 0.5], ["Al", "3g", 0.7529, 0, 0.5]], "relaxed_in": "r²SCAN", "starting_structure": "a calculated one from the Open Quantum Materials Database"}, "values": {"mean_charges_e": {"Hf": 1.55, "Ir": -4.24, "Cu": -2.38, "Al": 1.45}, "mean_basin_volumes_Å3": {"Hf": 14.7, "Ir": 33.0, "Cu": 22.7, "Al": 8.5}}, "ground_state": {"method": "r²SCAN", "program": "our DFT code", "energy_above_hull_meV_per_atom": 0, "magnetic_order": "none"}, "run_times": {"this_property": ["Our DFT code, r²SCAN single point with Bader charges (9 atoms, 768 k-points): 38 s on 4 vCPUs (AMD EPYC)."]}}